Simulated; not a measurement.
{"formula": "C11H11NO4", "space_group": "P2_1", "property": "relaxed structure and formation energy", "method": {"name": "r²SCAN+rVV10", "program": "dft", "known_error": "On molecular and organic crystals with hydrogen in our tests, none with a Hubbard U, it put 14 formation energies 0.1 eV per atom below their measured enthalpies, and made volumes 5% too small, on average. Its competing phases and elements may have used any of our builds. Put on one zero, their energies agreed within 0.13 meV per atom in nine of ten, but about one magnetic run in fifty ended in another state."}, "notes": ["The hull is built from a list of measured and predicted phases of these elements, in the same method. Most of those were relaxed by a learned potential and then loosely by DFT, which in a few left the potential's cell as it was.", "The formation energy leaves out zero-point energy, which matters with so much hydrogen, and in our tests those of compounds rich in N–H bonds lay 0.06 to 0.19 eV per atom below their measured enthalpies.", "The cohesive energy is relative to free atoms, and not to free molecules.", "An organic compound can lie far above the hull and still keep, since its bonds change only over high barriers.", "The groups are judged by their atoms' distances, and leave out bonds to metals.", "A label such as C1 counts that element's sites, in the structure's order.", "The formation energy is relative to graphite, H₂ molecules, O₂ molecules and N₂ molecules.", "Our list of phases has no other structure of this formula, so none was compared.", "In a crystal of molecules, the gap in r²SCAN+rVV10 was typically 35 to 45% narrower than by G₀W₀ in our tests."], "structure": {"cell": {"a": 7.185, "b": 6.119, "c": 11.406, "beta": 100.32}, "sites": [["C", "2a", 0.0018, -0.0058, 0.2401], ["C", "2a", 0.0307, 0.8236, 0.6207], ["C", "2a", 0.0634, 0.2256, 0.2801], ["C", "2a", 0.1263, 0.9034, 0.159], ["C", "2a", 0.1295, 1, 0.0483], ["C", "2a", 0.2302, 0.7554, 0.6124], ["C", "2a", 0.2443, 0.916, 0.9734], ["C", "2a", 0.2437, 0.725, 0.1936], ["C", "2a", 0.271, 0.24, 0.4609], ["C", "2a", 0.3571, 0.7336, 0.0071], ["C", "2a", 0.3571, 0.6389, 0.1179], ["H", "2a", 0.0077, 0.8902, 0.3186], ["H", "2a", 0.0348, 1.0023, 0.629], ["H", "2a", 0.0401, 0.1399, 0.02], ["H", "2a", 0.0454, 0.335, 0.2034], ["H", "2a", 0.1453, 0.502, 0.8059], ["H", "2a", 0.2459, 0.9929, 0.8878], ["H", "2a", 0.2471, 0.6528, 0.2807], ["H", "2a", 0.3759, 0.1995, 0.3068], ["H", "2a", 0.3944, 0.7184, 0.4951], ["H", "2a", 0.4446, 0.6667, 0.9477], ["H", "2a", 0.446, 0.4988, 0.1466], ["O", "2a", 0.0981, 0.2739, 0.4887], ["O", "2a", 0.2546, 0.7327, 0.5017], ["O", "2a", 0.3525, 0.7409, 0.7009], ["O", "2a", 0.4106, 0.2208, 0.5399], ["N", "2a", 0.2592, 0.2328, 0.3428]], "relaxed_in": "r²SCAN+rVV10", "before_relaxation": {"source": "a measured one from the Crystallography Open Database", "space_group": "P2_1", "cell": {"a": 7.244, "b": 6.307, "c": 11.554, "beta": 99.41}, "sites": [["C", "2a", 0.0001, 0, 0.2411], ["C", "2a", 0.0309, 0.8201, 0.6208], ["C", "2a", 0.0616, 0.2256, 0.2798], ["C", "2a", 0.1248, 0.9095, 0.1608], ["C", "2a", 0.1263, 0.9959, 0.0497], ["C", "2a", 0.231, 0.7544, 0.6132], ["C", "2a", 0.2432, 0.9151, 0.9771], ["C", "2a", 0.2447, 0.7414, 0.197], ["C", "2a", 0.2664, 0.2332, 0.4573], ["C", "2a", 0.3601, 0.7444, 0.0133], ["C", "2a", 0.3608, 0.658, 0.1232], ["H", "2a", 0.0054, 0.9082, 0.3111], ["H", "2a", 0.0292, 0.978, 0.6287], ["H", "2a", 0.0461, 0.1115, 0.0237], ["H", "2a", 0.0457, 0.3233, 0.2107], ["H", "2a", 0.1309, 0.5028, 0.8002], ["H", "2a", 0.2436, 0.9765, 0.9021], ["H", "2a", 0.2476, 0.6826, 0.273], ["H", "2a", 0.343, 0.2028, 0.3123], ["H", "2a", 0.3711, 0.7057, 0.5034], ["H", "2a", 0.4388, 0.6877, 0.9628], ["H", "2a", 0.4404, 0.5417, 0.1486], ["O", "2a", 0.0941, 0.2648, 0.486], ["O", "2a", 0.2565, 0.7228, 0.5049], ["O", "2a", 0.3494, 0.7474, 0.6998], ["O", "2a", 0.4023, 0.2113, 0.5338], ["N", "2a", 0.2552, 0.2311, 0.3413]]}}, "values": {"formation_energy_eV_per_atom": -0.351, "energy_above_hull_meV_per_atom": 179, "cohesive_energy_eV_per_atom": 5.04, "band_gap_eV": 4.67, "gap_is_direct": false, "least_direct_gap_eV": 4.74, "density_g_per_cm3": 1.49, "volume_Å3_per_atom": 9.14, "magnetic_order": "none", "covalent_groups_of_non_metals_per_formula_unit": {"C11H11NO4": 1}, "dimensions_of_bonding": 0, "is_polar": true, "nearest_neighbours_Å": {"H–N": 1.02, "H–O": 1.02, "C–H": 1.08, "C–O": 1.22, "C–C": 1.39}, "neighbours": {"C1": "2 H at 1.09 Å (108° apart) and 2 C at 1.50 and 1.53 Å (C–C–C 111°)", "C2": "1 H at 1.10 Å, 1 O at 1.45 Å and 2 C at 1.51 and 1.54 Å", "C3": "1 H at 1.09 Å, 1 N at 1.46 Å and 2 C at 1.53 and 1.54 Å", "C4": "3 C (1 at 1.39, 1 at 1.40 and 1 at 1.50 Å)", "C5, C7, C8, C10 and C11": "1 H at 1.08 to 1.09 Å and 2 C at 1.39 to 1.40 Å (C–C–C 119 to 121°)", "C6": "2 O at 1.22 and 1.31 Å (126° apart) and 1 C at 1.51 Å", "C9": "2 O at 1.23 and 1.35 Å and 1 N at 1.34 Å", "H1, H2, H3, H4, H5, H6, H7, H10 and H11": "1 C at 1.08 to 1.10 Å", "H8": "1 N at 1.02 Å, facing 1 O at 1.99 Å (N–H···O 152°)", "H9": "1 O at 1.02 Å, facing 1 O at 1.52 Å (O–H···O 168°)", "O1": "2 C at 1.35 and 1.45 Å (108° apart)", "O2": "1 H at 1.02 Å and 1 C at 1.31 Å", "O3 and O4": "1 C at 1.22 to 1.23 Å", "N": "1 H at 1.02 Å and 2 C at 1.34 and 1.46 Å (C–N–C 112°)"}, "lowest_mixture_of_other_formulas": [{"formula": "C", "share_of_atoms": 0.407}, {"formula": "H2O", "space_group": "R-3", "share_of_atoms": 0.333, "formation_energy_eV_per_atom": -1.067, "structure_is_from": "the Materials Project"}, {"formula": "NH3·H2O", "space_group": "Pbca", "share_of_atoms": 0.259, "formation_energy_eV_per_atom": -0.675}], "energy_above_that_mixture_meV_per_atom": 179}, "measured": ["Measured at 160 K: a = 7.244 Å, b = 6.307 Å, c = 11.554 Å and β = 99.41° (Clegg and Elsegood, Acta Crystallographica E, 2002; COD 2201266). The relaxed volume is 5.3% smaller. In the measured cell, the relaxed fractional coordinates put every atom but H within 0.13 Å of its measured place, and every H within 0.27 Å. A measured place of H is often rough, above all where it was found with X-rays, which hardly see H and put it too near the atom that it is bonded to."], "notes_on_the_results": {"notes": ["DFT reaches this structure both by itself and after a learned potential has taken the relaxation's first steps. No distortion of lower symmetry was looked for, except any that an order of spins or orbitals brings, so the crystal may be unstable against one.", "Its volume ends 5% smaller than in the measured structure from which it began. The calculation leaves out thermal and zero-point expansion.", "The strongest bonds, judged by their lengths, form separate C₁₁H₁₁O₄N groups, and the shortest contact between those is H–O at 1.52 Å. Between atoms other than H it is O–O at 2.54 Å.", "No moments survive from a start with parallel spins.", "The band gap is indirect, from a point near k = (0, 0.2, 0.5) to the zone-boundary point k = (0.5, 0, −0.5). The least direct gap lies at the zone-boundary point k = (0.5, 0, −0.5). Here k is in the reciprocal axes of the conventional cell."]}, "run_times": {"relaxation_and_ground_state": ["The learned potential PET-MAD, first guess at the structure, which DFT may not use (54 atoms): 31 s on 4 vCPUs (Intel Xeon).", "r²SCAN+rVV10 single point, 2 runs (54 atoms, 18 k-points, spin-polarised): 13 to 27 s each on 16 vCPUs.", "r²SCAN+rVV10 relaxation, 3 runs (54 atoms): from 21 s (12 k-points, 12 steps) to 54 s (90 k-points, 2 steps) on 16 vCPUs, summing to 2.1 min.", "r²SCAN+rVV10 single point with band energies, 2 runs (54 atoms, 24 k-points): 18 s (bands at 74 k-points) and 36 s (bands at 40 k-points) on 16 vCPUs.", "Together these used 60 vCPU-minutes."]}}